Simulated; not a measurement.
{"formula": "DyBO3", "space_group": "P-1", "property": "lattice thermal conductivity", "of": {"temperature_K": 300}, "method": {"name": "the phonons' Boltzmann equation with three-phonon, four-phonon and isotope scattering, and wave-like tunnelling between branches, on forces from r²SCAN", "program": "Our DFT code, phono3py 4.13 and FourPhonon 1.3, with our own scripts for the force constants", "known_error": "In our test of r²SCAN near 300 K on 44 crystals that are bonded in three dimensions, it lay typically 13% above single crystals' measured values and 50% above polycrystals', and one in ten was off by a factor of 2."}, "notes": ["The conductivity is a mean over directions, for the perfect lattice as it is at 0 K, whether or not that survives to this temperature.", "The force constants were fitted to the forces in 142 randomly displaced supercells, with Born charges found by perturbation theory in our DFT code with r²SCAN.", "The strongest bonds set the cubic forces' share, which says little of a loosely held atom.", "The carriers' medians are weighted by the heat that each mode carries, and that of the free path needn't be the product of the other two. These medians follow whichever modes still carry the heat, so more scattering can raise them.", "Branches are counted from the lowest at each wavevector.", "The phonons' mesh has 343 wavevectors, and a listed mode's share of the heat is that of all its equivalent wavevectors together. The modes nearest Γ also stand for the longer waves that the mesh misses, so their shares, and those of the lowest frequencies, depend on the mesh.", "Tunnelling between branches is in the conductivity, and is left out of the shares of the heat and of the medians.", "The 4f levels of Dy, which scatter phonons and hold heat in a real crystal, are left out.", "An element's sites are numbered in the order in which the structure lists them.", "Wavevectors q are in the reciprocal axes of the conventional cell.", "Our tests of these vibrations against measurement had no crystal with a partly filled 4f shell in the core.", "The remaining notes are on the crystal's structure and ground state.", "The measured crystal that matches it was made under high pressure, and may be only metastable at normal pressure.", "A real form can lie above another if it is made at high pressure or temperature. DFT can also misrank two forms, as r²SCAN puts rutile above anatase, and hcp Co above bcc.", "Dy is calculated as trivalent, with its 4f electrons held in the core, so their moment and levels are left out. Its PAW file is pslibrary's, regenerated with an added f projector that was set by agreement with VASP.", "The gap in r²SCAN is usually too narrow, but the 4f levels that are left out, above all Pr's and Tb's, can really lie inside a wide gap, and make the real one narrower still."], "caution": "The crystal's structure or ground state is in some doubt; see the notes after the results.", "structure": {"cell": {"a": 6.109, "b": 6.35, "c": 6.354, "alpha": 92.3, "beta": 107.82, "gamma": 108.03}, "sites": [["Dy", "2i", 0.0542, 0.3435, 0.2712], ["Dy", "2i", 0.4396, 0.2209, 0.8189], ["B", "2i", 0.0225, 0.7863, 0.2386], ["B", "2i", 0.4853, 0.2675, 0.2793], ["O", "2i", 0.0355, 0.0243, 0.774], ["O", "2i", 0.0906, 0.3688, 0.6451], ["O", "2i", 0.1528, 0.7174, 0.1246], ["O", "2i", 0.3697, 0.385, 0.1274], ["O", "2i", 0.3815, 0.8392, 0.7958], ["O", "2i", 0.4451, 0.261, 0.4762]], "relaxed_in": "r²SCAN", "starting_structure": "a measured one from the Crystallography Open Database"}, "values": {"conductivity_W_per_m_K": 3.2, "conductivity_by_axis_W_per_m_K": {"a": 3.5, "b": 3.3, "c": 3.6}, "principal_conductivities_W_per_m_K": [2.3, 3.2, 4.2], "isotopically_pure_conductivity_W_per_m_K": 3.2, "conductivity_in_100_nm_grains_W_per_m_K": 2.5, "conductivity_by_axis_within_one_100_nm_grain_W_per_m_K": {"a": 2.7, "b": 2.6, "c": 2.7}, "frequency_below_which_heat_is_carried_in_100_nm_grains_cm-1": {"50%": 68, "90%": 218}, "percent_of_heat_by_the_lowest_three_branches_in_100_nm_grains": 65, "lattice_thermal_diffusivity_mm2_per_s": 1.3, "isochoric_heat_capacity_MJ_per_m3_K": 2.45, "heat_carriers": {"median_free_path_nm": 21, "median_speed_km_per_s": 2.8, "median_lifetime_ps": 6.5, "percent_of_heat_capacity_that_carries_half_the_heat": 0.77}, "frequency_below_which_heat_is_carried_cm-1": {"50%": 61, "90%": 171}, "percent_of_heat_by_frequency_cm-1": {"0 to 50": 36, "50 to 100": 39, "100 to 150": 12, "150 to 200": 5, "200 to 250": 2, "250 to 300": 2, "over 300": 4}, "percent_of_heat_by_branch": {"1": 22, "2": 28, "3": 22, "4": 3, "5": 3, "6": 3, "7 to 60": 19}, "modes_that_carry_the_most_heat": [{"branch": 3, "at": "q = (1/7, 0, 0)", "equivalent_wavevectors": 2, "frequency_cm-1": 44, "speed_km_per_s": 6.2, "lifetime_ps": 14, "percent_of_heat": 3.7}, {"branch": 3, "at": "q = (0, 0, 1/7)", "equivalent_wavevectors": 2, "frequency_cm-1": 51, "speed_km_per_s": 6.3, "lifetime_ps": 12, "percent_of_heat": 3.1}, {"branch": 1, "at": "q = (0, 0, 1/7)", "equivalent_wavevectors": 2, "frequency_cm-1": 19, "speed_km_per_s": 2.3, "lifetime_ps": 85, "percent_of_heat": 3.0}, {"branch": 3, "at": "q = (1/7, 0, −1/7)", "equivalent_wavevectors": 2, "frequency_cm-1": 66, "speed_km_per_s": 6.5, "lifetime_ps": 8.7, "percent_of_heat": 2.6}, {"branch": 2, "at": "q = (0, 0, 1/7)", "equivalent_wavevectors": 2, "frequency_cm-1": 24, "speed_km_per_s": 3.0, "lifetime_ps": 37, "percent_of_heat": 2.2}, {"branch": 3, "at": "q = (1/7, −1/7, 0)", "equivalent_wavevectors": 2, "frequency_cm-1": 65, "speed_km_per_s": 6.1, "lifetime_ps": 8.4, "percent_of_heat": 2.2}, {"branch": 3, "at": "q = (0, 1/7, 0)", "equivalent_wavevectors": 2, "frequency_cm-1": 49, "speed_km_per_s": 6.0, "lifetime_ps": 8.9, "percent_of_heat": 2.2}, {"branch": 2, "at": "q = (1/7, −1/7, 0)", "equivalent_wavevectors": 2, "frequency_cm-1": 34, "speed_km_per_s": 3.5, "lifetime_ps": 24, "percent_of_heat": 2.1}], "heat_capacity_weighted_anharmonic_linewidth_percent_of_frequency": 2.6, "cubic_forces_at_classical_thermal_displacements_percent_of_harmonic": 13, "four_phonon_percent_of_heat_carrying_phonons_scattering": 8, "tunnelling_percent_of_conductivity": 12}, "ground_state": {"method": "r²SCAN", "program": "our DFT code", "energy_above_hull_meV_per_atom": 23, "magnetic_order_without_4f_moments": "none"}, "notes_on_the_results": {"notes": ["The direction of the lowest principal value lies 32° from the normal to b and c.", "The conductivity would be 8% higher without four-phonon scattering, and unchanged in the relaxation-time approximation.", "Our own correction for the longest sound waves, which phono3py's mesh samples poorly, gives 15% of the conductivity.", "The grains' walls are taken to scatter every phonon. The conductivity in grains includes 0.38 W/(m K) of tunnelling, which was calculated again with the walls' scattering added to the modes' widths. The values by axis within one grain include tunnelling.", "Tunnelling isn't calculated again for the mean values without four-phonon scattering and with one isotope of each element, but is held at 0.37 W/(m K).", "By the fitted force constants, the lowest optical mode at Γ is 80 cm⁻¹, with 84% of its kinetic energy on Dy (60% on Dy1 and 24% on Dy2) and 14% on O; and the lowest mode of the waves that double the cell, at q = (0, 0, 1/2), is 46 cm⁻¹, with 81% of its kinetic energy on Dy (46% on Dy1 and 35% on Dy2) and 16% on O. A mode can be low because its atoms are heavy, so these shares needn't show which atom is held most loosely.", "A separate calculation of its harmonic spectrum, by frozen waves, found no imaginary mode at its own wavevectors.", "The remaining notes are on the crystal's structure and ground state.", "The crystal lies 23 meV per atom above another structure of this formula, one built by analogy with a form of ErBO₃, in space group C2/c."]}, "run_times": {"this_property": ["Drawing of randomly displaced supercells: 4 s on 4 vCPUs (Intel Xeon).", "Our DFT code, r²SCAN single point, 124 runs: from 7 s (80 atoms, 4 k-points) to 21 s (100 atoms, 2×2×2 k-mesh) on 16 vCPUs, summing to 24 min.", "Our DFT code, r²SCAN single point, 22 runs: from 16 s (60 atoms, 4 k-points) to 26 s (100 atoms, 2 k-points) on 4 vCPUs (AMD EPYC), summing to 7.0 min.", "Our DFT code, r²SCAN DFPT permittivity and Born charges with their ground state (20 atoms, 48 k-points): 78 s on 16 vCPUs (AMD EPYC).", "phono3py and FourPhonon, phonon Boltzmann transport with three-phonon scattering and randomly sampled four-phonon processes, after a fit of force constants to given forces (20 atoms, 343 three-phonon q-points): 28 min on 16 vCPUs (Intel Xeon).", "Together these used 14 vCPU-hours."]}}